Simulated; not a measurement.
{"formula": "Rb3Mn2Cl8", "space_group": "C2/m", "property": "band gap", "method": {"name": "HSE06, without phonons or spin–orbit coupling", "program": "dft", "known_error": "In our tests HSE06 left no gap in two magnets that are measured to have one of about 1 eV or more."}, "notes": ["The calculation keeps the crystal's symmetry, so it could miss a gap that needs orbitals or charges to order, or atoms to pair.", "The remaining notes are on the crystal's structure and ground state.", "r²SCAN+U+rVV10 can choose the wrong magnetic order, or give one to a crystal that really has none."], "caution": "The crystal's structure or ground state is in some doubt; see the notes after the results.", "values": {"band_gap_eV": 0.0, "sizes_of_the_largest_moments_within_atomic_spheres_μB": {"Mn": 4.05}}, "structure": {"cell": {"a": 12.603, "b": 6.747, "c": 9.991, "beta": 114.62}, "sites": [["Rb", "2a", 0, 0, 0], ["Rb", "4i", 0.21, 0, 0.6135], ["Mn", "4i", 0.3996, 0, 0.2138], ["Cl", "4i", 0.2576, 0, 0.3045], ["Cl", "4i", 0.3228, 0, 0.9604], ["Cl", "8j", 0.0199, 0.2371, 0.3143]], "relaxed_in": "r²SCAN+U+rVV10 (U = 1.7 eV on Mn)", "starting_structure": "a calculated one from the Alexandria database"}, "ground_state": {"method": "r²SCAN+U+rVV10", "program": "dft", "energy_above_hull_meV_per_atom": 93, "band_gap_eV": 0.0, "magnetic_order": "antiferromagnetic", "kind_of_order_is_decided_in_this_method": false}, "notes_on_the_results": {"notes": ["The remaining notes are on the crystal's structure and ground state.", "The crystal's relaxation began in space group R-3m with 13 atoms in the primitive cell, and didn't keep that symmetry.", "The magnetic order is undecided, since the lowest states are too close to rank with confidence.", "The pattern of the opposed spins is in doubt, since the order that was lowest in rougher runs seems to lack a change of structure by which the ground state gained.", "The ground state's Fermi level lies about 0.3 eV below a gap of about 4.0 eV, with 1 hole between them for every 13 atoms.", "The crystal comes out as a metal with its U, which suits insulators: a U favours moments, and an order of charges or orbitals that would open a gap can be missed."]}, "run_times": {"this_property": ["HSE06 single point with band energies, 2 runs (13 atoms, 48 k-points, bands at 7 k-points, spin-polarised): 62 to 63 s each on 32 vCPUs (AMD EPYC).", "PBEsol+U single point, 2 runs (13 atoms, 12 k-points, spin-polarised): 15 to 20 s each on 4 vCPUs (Intel Xeon).", "PBEsol+U search for the lowest filling of the orbitals (13 atoms, 12 k-points, spin-polarised, light settings): 10 s on 4 vCPUs (Intel Xeon 6975P-C).", "Together these used 70 vCPU-minutes."]}}